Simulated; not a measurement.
{"formula": "ZrPdGa", "space_group": "Pnma", "property": "electric field gradients and quadrupole couplings", "method": {"name": "r²SCAN", "program": "our DFT code", "known_error": "In our tests on 74 crystals, 83 quadrupole couplings of various elements lay typically 10% from the measured ones, and within 25% four times in five, though small ones can be far off."}, "notes": ["The gradients are for atoms at rest. Vzz is the tensor's principal value of largest size. A coupling is the size of eQVzz/h, for the isotope's tabulated quadrupole moment Q (Stone, IAEA, INDC(NDS)-0833, 2021). A site's number counts its element's sites in the structure's order."], "caution": "Some of these results are doubtful; see the notes after them.", "structure": {"cell": {"a": 7.128, "b": 3.61, "c": 16.394}, "sites": [["Zr", "4c", 0.0485, 0.25, 0.2146], ["Zr", "4c", 0.146, 0.25, 0.4386], ["Pd", "4c", 0.245, 0.25, 0.0613], ["Pd", "4c", 0.2507, 0.25, 0.8102], ["Ga", "4c", 0.0168, 0.25, 0.9341], ["Ga", "4c", 0.117, 0.25, 0.658]], "relaxed_in": "r²SCAN", "starting_structure": "a calculated one from the Materials Cloud three-dimensional crystals database, as copied in the data set Massive Atomic Diversity"}, "values": {"sites": {"Zr1": {"Vzz_1e21_V_per_m2": -3.08, "asymmetry": 0.3, "isotope": "91Zr", "quadrupole_coupling_size_MHz": 13.1, "highest_NQR_line_MHz": 3.86}, "Zr2": {"Vzz_1e21_V_per_m2": 4.9, "asymmetry": 0.0, "isotope": "91Zr", "quadrupole_coupling_size_MHz": 20.9, "highest_NQR_line_MHz": 6.26}, "Pd1": {"Vzz_1e21_V_per_m2": -6.39, "asymmetry": 0.91, "isotope": "105Pd", "quadrupole_coupling_size_MHz": 102, "highest_NQR_line_MHz": 27.4}, "Pd2": {"Vzz_1e21_V_per_m2": 10.0, "asymmetry": 0.37, "isotope": "105Pd", "quadrupole_coupling_size_MHz": 160, "highest_NQR_line_MHz": 46.9}, "Ga1": {"Vzz_1e21_V_per_m2": -3.58, "asymmetry": 0.64, "Vzz_axis": "at 44° to its shortest bond (to Pd)", "isotope": "69Ga", "quadrupole_coupling_size_MHz": 14.8, "highest_NQR_line_MHz": 7.9}, "Ga2": {"Vzz_1e21_V_per_m2": -2.74, "asymmetry": 0.98, "isotope": "69Ga", "quadrupole_coupling_size_MHz": 11.3, "highest_NQR_line_MHz": 6.49}}}, "ground_state": {"method": "r²SCAN", "program": "our DFT code", "energy_above_hull_meV_per_atom": 91, "magnetic_order": "none"}, "notes_on_the_results": {"notes": ["By Löwdin's projections, Ga1's p orbital along the axis of Vzz holds 0.88 electrons, and the two across it 0.78 each on average; Ga2's p orbital along the axis of Vzz holds 0.95 electrons, and the two across it 0.83 each on average. These counts move charge from anions to cations, so they compare only between sites with like neighbours, and to about 0.03 electron. In our tests an imbalance of under 0.2 electron followed the gradient poorly.", "The gradient at Pd1 and Pd2 is what is left of large parts that cancel. In our repeats of gradients over 0.3 × 10²¹ V/m² that passed our other checks, our DFT code's and VASP's sizes differed by over a quarter at 3 of 36 sites of Pd and 12 of 55 of Pt.", "At Zr1, Zr2, Pd1 and Pd2, a coarser mesh of k-points may change the gradient by up to a quarter, or by 0.04 × 10²¹ V/m² where it is small.", "Where the asymmetry is near 1, Vzz's sign and axis say little.", "The remaining notes are on the crystal's structure and ground state.", "The crystal lies 91 meV per atom above another structure of this formula, one built by analogy with a form of HfPdGe, in space group P2_1/m."]}, "run_times": {"this_property": ["Our DFT code, r²SCAN single point with electric field gradients, 2 runs (24 atoms): 27 s (200 k-points) and 40 s (462 k-points) on 16 vCPUs (AMD EPYC).", "Our DFT code, r²SCAN single point (24 atoms, 200 k-points): 41 s on 16 vCPUs (AMD EPYC).", "Together these used 29 vCPU-minutes."]}}